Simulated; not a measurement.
{"formula": "MnZnSn4", "space_group": "I4/mcm", "property": "plasma frequency and Fermi velocity", "method": {"name": "r²SCAN", "program": "The DFT code and BoltzTraP2 26.3.1", "known_error": "In our tests on 28 metals, its plasma frequencies missed the measured ones by 13% in the median and were mostly too high, most of all in the magnets Fe and FeSn, at 1.7 and 2.6 times the measured."}, "notes": ["BoltzTraP2 interpolated the bands from 84 irreducible k-points. The sums over the Fermi surface are at 300 K, without spin–orbit coupling. The plasma frequency is Drude's, unscreened. All electrons are taken to have one mean free path λ, which isn't calculated. Correlations that make electrons heavier are left out.", "These are the figures of the magnetic order that is given, and can change much with that order.", "The remaining notes are on the crystal's structure and ground state.", "r²SCAN puts grey tin, the reference for Sn, about 0.1 eV per atom too far below white tin, the metal (against the real difference in Mehl et al., arXiv:2010.07168). So a metal's formation energy can be about 0.1 eV too high for each Sn atom, as our fit to measured intermetallics also finds, with a wide scatter. That changes its energy above the hull only where elemental Sn is a competing phase.", "r²SCAN can give a metal moments that are too large, or that the real one lacks, and can choose the wrong order."], "structure": {"cell": {"a": 6.902, "c": 11.245}, "sites": [["Mn", "4a", 0, 0, 0.25], ["Zn", "4c", 0, 0, 0], ["Sn", "16l", 0.157, 0.657, 0.1358]], "relaxed_in": "r²SCAN", "starting_structure": "a calculated one from the Alexandria database"}, "values": {"plasma_frequency_eV": 3.84, "rms_fermi_velocity_1e5_m_per_s": 5.01, "resistivity_times_mean_free_path_1e-16_ohm_m2": 17.9, "lowest_plasma_frequency_eV": 3.56, "highest_plasma_frequency_eV": 4.35, "resistivity_times_mean_free_path_along_best_axis_1e-16_ohm_m2": 14.8, "resistivity_times_mean_free_path_along_worst_axis_1e-16_ohm_m2": 20.0}, "ground_state": {"method": "r²SCAN", "program": "dft", "energy_above_hull_meV_per_atom": 138, "magnetic_order": "antiferromagnetic"}, "notes_on_the_results": {"notes": ["The plasma frequency is 3.56 eV in the ab plane and 4.35 along c, with a root mean square of 3.84. On their own k-mesh, these sums have 0.50 states per eV and atom at the Fermi level.", "The resistivity times λ is 20.0 × 10⁻¹⁶ Ω m² in the ab plane and 14.8 along c, with a harmonic mean of 17.9."]}, "run_times": {"this_property": ["r²SCAN single point with band energies, 3 runs (12 atoms, 300 k-points, spin-polarised): from 15 s (bands at 40 k-points) to 61 s (bands at 320 k-points) on 16 vCPUs, summing to 2.1 min.", "BoltzTraP2, band interpolation and Boltzmann transport, 2 runs (12 atoms, 16 bands): 10 s (40 irreducible k-points) and 10 s (84 irreducible k-points) on 4 vCPUs (AMD EPYC).", "Together these used 35 vCPU-minutes."]}}